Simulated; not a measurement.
{"formula": "C30H38N4O6S2", "space_group": "P-1", "property": "band gap", "method": {"name": "HSE06, without phonons or spin–orbit coupling, but for the values that name the coupling", "program": "dft", "known_error": "In our tests on crystals of molecules or rare-gas atoms, HSE06's gap was 2 to 4.6 eV narrower than our G₀W₀'s and 3.8 narrower than one measured band gap, though 0.3 above one edge of absorption."}, "notes": ["Coordinates of k are in the reciprocal axes of the conventional cell."], "structure": {"cell": {"a": 5.577, "b": 9.51, "c": 14.239, "alpha": 101.58, "beta": 98.08, "gamma": 98.69}, "sites": [["C", "2i", 0.002, 0.3303, 0.212], ["C", "2i", 0.0217, 0.4491, 0.2897], ["C", "2i", 0.033, 0.5118, 0.9518], ["C", "2i", 0.0497, 0.8265, 0.4537], ["C", "2i", 0.0851, 0.8816, 0.2964], ["C", "2i", 0.1667, 0.8288, 0.5554], ["C", "2i", 0.1886, 0.8843, 0.3913], ["C", "2i", 0.1632, 0.1788, 0.7371], ["C", "2i", 0.1883, 0.2448, 0.2105], ["C", "2i", 0.2093, 0.7037, 0.8712], ["C", "2i", 0.1984, 0.2346, 0.5819], ["C", "2i", 0.2218, 0.4863, 0.3658], ["C", "2i", 0.3056, 0.2376, 0.6767], ["C", "2i", 0.3905, 0.2837, 0.2873], ["C", "2i", 0.407, 0.4031, 0.3634], ["H", "2i", 0.0032, 0.7311, 0.9855], ["H", "2i", 0.0139, 0.0695, 0.1015], ["H", "2i", 0.1622, 0.9318, 0.6051], ["H", "2i", 0.0715, 0.741, 0.5831], ["H", "2i", 0.1226, 0.4861, 0.7099], ["H", "2i", 0.1774, 0.4523, 0.9314], ["H", "2i", 0.1276, 0.5223, 0.1064], ["H", "2i", 0.1964, 0.9241, 0.2482], ["H", "2i", 0.233, 0.5797, 0.4251], ["H", "2i", 0.2827, 0.6978, 0.0186], ["H", "2i", 0.2965, 0.819, 0.8906], ["H", "2i", 0.3076, 0.0672, 0.1413], ["H", "2i", 0.3078, 0.2822, 0.5348], ["H", "2i", 0.36, 0.8187, 0.5586], ["H", "2i", 0.3827, 0.9299, 0.4171], ["H", "2i", 0.3499, 0.639, 0.8545], ["H", "2i", 0.4973, 0.2873, 0.7039], ["H", "2i", 0.4327, 0.5681, 0.5789], ["H", "2i", 0.4659, 0.7816, 0.7145], ["O", "2i", 0.1016, 0.1659, 0.9119], ["O", "2i", 0.4127, 0.0421, 0.8458], ["O", "2i", 0.4851, 0.3085, 0.8919], ["N", "2i", 0.1301, 0.6692, 0.9621], ["N", "2i", 0.1808, 0.1316, 0.1323], ["S", "2i", 0.3012, 0.1726, 0.8556]], "relaxed_in": "r²SCAN+rVV10", "starting_structure": "a measured one from the Crystallography Open Database"}, "values": {"band_gap_eV": 4.22, "gap_type": "indirect", "valence_top_at": "zone-boundary point k = (0, 0, 0.5)", "conduction_bottom_at": "zone-boundary point k = (0.5, −0.5, 0)", "least_direct_gap_eV": 4.28, "least_direct_gap_at": "zone-boundary point k = (0.5, −0.5, 0)", "band_gap_with_spin_orbit_eV": 4.22}, "ground_state": {"method": "r²SCAN+rVV10", "program": "dft", "energy_above_hull_meV_per_atom": 154, "band_gap_eV": 3.45, "magnetic_order": "none"}, "notes_on_the_results": {"notes": ["Spin–orbit coupling doesn't change the gap in r²SCAN on this structure, and so is taken not to change HSE06's."]}, "run_times": {"this_property": ["HSE06 single point with band energies (80 atoms, 12 k-points, bands at 6 k-points): 46 s on 32 vCPUs (Intel Xeon).", "r²SCAN single point, 2 runs (80 atoms): 7 s (16 k-points) and 22 s (60 k-points) on 16 vCPUs (AMD EPYC).", "r²SCAN single point with band energies, 3 runs (80 atoms, 16 k-points): from 12 s (bands at 15 k-points) to 29 s (bands at 81 k-points) on 16 vCPUs (AMD EPYC), summing to 65 s.", "r²SCAN+SOC single point with band energies (80 atoms, 16 k-points, with a search for the band edges over many further k-points): 32 s on 16 vCPUs (AMD EPYC).", "Together these used 58 vCPU-minutes.", "Of these, the runs added for a study of the band edges with spin–orbit coupling (methods run: r²SCAN, r²SCAN+SOC) used 34 vCPU-minutes.", "A calculation may also rest on runs that weren't added for it."]}}